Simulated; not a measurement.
{"property": "core-level binding energies and their shifts (XPS)", "surface": "bare Cu(111)", "species": "Si3H8 (trisilane), adsorbed whole. 1 of its Si is bonded to 3 Cu of the surface; 2 of its Si are each bonded to 2 Cu of the surface; 3 of its H are each bonded to 1 Cu of the surface.", "structure_from": "r²SCAN+rVV10 in our DFT code relaxed it, after a search with a learned potential. It's the lowest structure found in which the adsorbate stays whole, and its reactions, which may lead lower, weren't searched for. In that functional it lies at -2.05 eV from the clean slab and the free adsorbate.", "series": ["Core levels after adsorption of the silanes on bare Cu(111), changing the number of Si", "Core levels after adsorption of Si3H8 on the metals, nitrides and oxides that meet in selective deposition, changing the surface"], "slab": "The slab was cut from the bulk crystal, with 4 atomic layers. The lowest 2 are held at the bulk's places. Here its cell has 64 Cu, 3 Si and 8 H in all, on 0.88 nm², which makes 1.14 of the added species per nm².", "definition": "A binding energy is the energy that takes one electron out of that atom's core shell, with the other electrons relaxed and the nuclei held, as in the main line of an X-ray photoelectron spectrum (XPS). It counts from the Fermi level. For a shift from a gas, the clean face's work function is added. A shift is this line less the other, so that a positive one is a higher binding energy. Its initial-state part is the change in the depth of the shell's Kohn–Sham level without a hole, and its final-state part is the rest, which is negative where the hole is better screened. Satellites, multiplets and vibrations are left out.", "method": "Plane-wave PAW DFT in VASP 6.6.1, in r²SCAN, RPBE and PBEsol, all on that one structure, with a cutoff of 450 eV, real-space projectors, Gaussian smearing of 0.15 eV, a shifted 4×4 mesh, and the Coulomb kernel cut off across the vacuum. The PAW files are Cu, Si_GW and H. Each energy is the difference of two self-consistent total energies, with and without the hole (ΔSCF). The hole is spherical and has no spin, and the rest of the core is frozen. The runs have no spin. The electron goes to the Fermi level. Our own classical correction, for a charge and its mirror image with the calculated dipole, takes out the repulsion of the hole's periodic images. Charges are Bader's, from critic2, and count the hole's own. They're only a rough guide to a shift, since a hole makes its atom's basin swell, and the border between two atoms of one element moves easily. So a species' gain of Bader electrons overstates what the hole draws from the slab, most of all where its atom is bonded to the surface. A bond here is a distance within about 0.4 Å of the sum of two covalent radii.", "scale": "The calculation gives only differences, so each functional is made to match one measured line of each element, which no shift depends on: Si 2p3/2 at 107.1 eV in SiH4 gas (our estimate from the 107.3 eV that Ozaki et al., 2016 give for Si 2p, which we take for the doublet's centre); Cu 2p3/2 at 932.7 eV from the Fermi level in copper (as given by the X-Ray Data Booklet).", "known_errors": "Our lab check was on faces of metals, clean and with atoms or small molecules. r²SCAN missed 19 measured shifts of the substrate's own top atoms by 0.07 eV on average, or 20% of their mean size (RPBE by 0.06 eV and PBEsol by 0.06 eV), and by 0.1 at most, and had the right sign in 15 of the 15 of 0.2 eV or more. It missed 34 binding energies by 0.20 eV on average, or 0.05% (RPBE by 0.26 eV and PBEsol by 0.27 eV), and by 0.7 at most. In a change of those from one species or surface to another it missed by 0.29 eV, or 23% of the changes' mean size. That met our own marks. It had no case like this one, with such a species on this sort of substrate, so these values' errors may be larger. On the molecules by which we chose the PAW files, r²SCAN's shifts differed on average from those of all-electron PySCF, whose whole core relaxes, by 0.18 eV for Si (7%; 6 molecules; 0.11 eV in the final-state part alone) and 0.09 eV for Cu (16%; 3 molecules; 0.10 eV in the final-state part alone). In tests on Al, Cu or Ru, a line moved by 0.02 eV on average and 0.07 at most with the holes twice as far apart, at the same coverage (6 holes, in PBEsol); by 0.01 eV on average and 0.02 at most with a finer k-mesh (6 holes, in PBEsol); by 0.04 eV on average and 0.14 at most with a cutoff of 600 eV and exact projectors (6 holes, in r²SCAN). At the top of a tall species the holes' distance moved one by 0.11 eV. No thicker slab of a metal was tested. No shift of a surface species from a free molecule was checked against measurements, and such a one also has the error of the face's vacuum level. The lines are for this coverage, and include the field of the species in the other cells. In three PBEsol tests outside metals, a quarter of the coverage moved a line by 0.14 to 0.37 eV, or 14 to 27% of the species' change to the vacuum level. A line also depends on its structure: bonds 0.02 Å shorter moved one molecule's Hf 4f by 0.22 eV.", "doubts_on_the_structure": ["It counts as whole, but has 1 Si–Si bond stretched by over 18%, and so has gone part of the way to a reaction."], "substrate": {"about": "Its own lines are of a hole in a supercell of 64 atoms of the bulk crystal, at the slab's calculated lattice. The scales' crystals have lattices of their own, so even a pure metal's line can differ a little from the one that sets its scale.", "binding_energy_eV": {"Cu 2p3/2": {"r²SCAN": 932.8, "RPBE": 932.81, "PBEsol": 932.81}}, "clean_face's_work_function_eV": {"r²SCAN": 4.85, "RPBE": 4.61, "PBEsol": 4.92}, "work_function_with_the_species_in_r²SCAN_eV": 4.47}, "lines": [{"line": "Si 2p3/2", "atom": "Si1", "which_is": "Si in Si3H8, bonded to 2 H, and to 3 Cu of the surface", "atoms_like_it_with_itself": 1, "bond_lengths_ang": {"H": [1.49, 1.6], "surface Cu": [2.28, 2.3, 2.33]}, "height_over_the_clean_face's_outermost_heavy_atom_ang": 1.8, "binding_energy_eV": {"r²SCAN": 99.68, "RPBE": 99.74, "PBEsol": 99.8}, "shifts": [{"from": "free Si3H8's Si bonded to 2 H and 2 Si", "eV": {"r²SCAN": -1.64, "RPBE": -1.82, "PBEsol": -1.53}, "initial-state_part_in_r²SCAN_eV": 1.41, "final-state_part_in_r²SCAN_eV": -3.05}], "in_r²SCAN": {"bader_charge_without_and_with_the_hole_e": [1.25, 0.23], "species'_gain_of_bader_electrons_with_the_hole": 1.27, "correction_for_the_hole's_images_already_included_eV": 0.0}}, {"line": "Si 2p3/2", "atom": "Si2", "which_is": "Si in Si3H8, bonded to 3 H, and to 2 Cu of the surface", "atoms_like_it_with_itself": 2, "bond_lengths_ang": {"H": [1.49, 1.49, 1.63], "surface Cu": [2.34, 2.35]}, "height_over_the_clean_face's_outermost_heavy_atom_ang": 2.0, "binding_energy_eV": {"r²SCAN": 99.81, "RPBE": 99.84, "PBEsol": 99.86}, "shifts": [{"from": "free Si3H8's Si bonded to 3 H and Si", "eV": {"r²SCAN": -1.79, "RPBE": -1.97, "PBEsol": -1.7}, "initial-state_part_in_r²SCAN_eV": 1.1, "final-state_part_in_r²SCAN_eV": -2.89}], "in_r²SCAN": {"bader_charge_without_and_with_the_hole_e": [1.79, 0.79], "species'_gain_of_bader_electrons_with_the_hole": 1.08, "correction_for_the_hole's_images_already_included_eV": -0.01}}, {"line": "Cu 2p3/2", "atom": "Cu3", "which_is": "surface Cu bonded to 9 Cu, and to 2 Si of the species", "atoms_like_it_with_itself": 2, "bond_lengths_ang": {"Cu": "2.50 to 2.66", "species Si": [2.3, 2.36]}, "height_over_the_clean_face's_outermost_heavy_atom_ang": 0.1, "binding_energy_eV": {"r²SCAN": 933.43, "RPBE": 933.43, "PBEsol": 933.43}, "shifts": [{"from": "the substrate's own line", "eV": {"r²SCAN": 0.62, "RPBE": 0.62, "PBEsol": 0.62}, "initial-state_part_in_r²SCAN_eV": 0.85, "final-state_part_in_r²SCAN_eV": -0.23}], "in_r²SCAN": {"bader_charge_without_and_with_the_hole_e": [-0.14, 0.42], "range_of_the_like_atoms'_initial-state_shifts_from_this_one_eV": [0.0, 0.13], "correction_for_the_hole's_images_already_included_eV": 0.0}}, {"line": "Cu 2p3/2", "atom": "Cu4", "which_is": "surface Cu bonded to H and 9 Cu, and to Si of the species", "atoms_like_it_with_itself": 3, "bond_lengths_ang": {"H": [1.67], "Cu": "2.46 to 2.57", "species Si": [2.35]}, "height_over_the_clean_face's_outermost_heavy_atom_ang": 0.0, "binding_energy_eV": {"r²SCAN": 933.24, "RPBE": 933.24, "PBEsol": 933.26}, "shifts": [{"from": "the substrate's own line", "eV": {"r²SCAN": 0.43, "RPBE": 0.43, "PBEsol": 0.44}, "initial-state_part_in_r²SCAN_eV": 0.61, "final-state_part_in_r²SCAN_eV": -0.18}], "in_r²SCAN": {"bader_charge_without_and_with_the_hole_e": [0.01, 0.52], "range_of_the_like_atoms'_initial-state_shifts_from_this_one_eV": [-0.16, 0.05], "correction_for_the_hole's_images_already_included_eV": 0.0}}], "agreement_of_the_functionals": {"shifts_whose_sign_they_agree_on": 4, "shifts_whose_sign_they_disagree_on": 0, "their_mean_span": "0.15 eV, or 13% of the shifts' mean size"}, "clean_face's_top_atoms'_binding_energies_in_r²SCAN_eV": ["Cu bonded to 9 Cu, 0.0 Å deep: 932.48", "Cu bonded to 12 Cu, 2.0 Å deep: 932.77"], "structure": {"about": "In Å, with z along the outward normal. The atoms with lines are numbered, and the rest of the species and the slab's nearest atoms follow.", "cell_ang": [[10.07, 0.0, 0.0], [-5.035, 8.721, 0.0], [0.0, 0.0, 20.0]], "atoms": ["Si1 0.00 0.00 0.00", "Si2 2.64 0.94 0.22", "Cu3 0.01 -1.52 -1.72", "Cu4 3.86 0.73 -1.78", "H -1.42 0.75 -0.07", "H 0.14 0.02 1.48", "H 2.69 -0.20 1.17", "H 4.23 0.95 -0.17", "H 2.56 2.18 1.04", "Si -0.72 -2.59 0.25", "H 0.37 -3.05 1.15", "H -1.37 -4.05 -0.14", "H -1.82 -2.10 1.12", "Cu -1.26 -3.69 -1.76", "Cu -1.30 0.79 -1.77", "Cu 1.32 0.73 -1.71", "Cu 6.32 0.72 -1.88", "Cu 1.31 -3.64 -1.86", "Cu 5.09 2.91 -1.89", "Cu 5.07 -1.48 -1.86", "Cu 0.02 -2.92 -3.84", "Cu 5.06 1.44 -3.89", "Cu 3.81 -0.73 -3.86", "Cu 2.55 1.42 -3.85", "Cu -2.53 -1.47 -1.86", "Cu 2.57 -1.48 -1.85", "Cu 2.52 2.91 -1.87", "Cu -1.21 -0.73 -3.84", "Cu 1.27 -0.74 -3.83", "Cu 6.28 -3.64 -1.86", "Cu 2.53 -5.78 -1.86", "Cu 5.05 -5.78 -1.84", "Cu -2.47 -2.93 -3.85", "Cu -3.74 -0.74 -3.88", "Cu 3.81 3.62 -3.87"]}, "run_times": ["the ground state of a slab in VASP, in PBEsol and then RPBE and then r²SCAN (75 atoms): 2,101 s on 16 vCPUs (Intel Xeon).", "a core hole of a slab in VASP, in PBEsol and then RPBE and then r²SCAN, 4 runs (75 atoms): 1,216 to 1,846 s each on 16 vCPUs (AMD EPYC, Intel Xeon)."]}